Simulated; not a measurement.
{"formula": "BaIn2O4", "space_group": "P2_1/c", "property": "surface energy and band edges", "of": {"face": "(0 0 1)", "termination": "O, with BaIn2O2 at 0.59 Å beneath it as cut"}, "method": {"name": "r²SCAN on a slab, with HSE06 for the band edges that are marked so", "program": "dft", "known_error": "In our tests on ten faces, ionisation energies were on average 0.4 eV off in HSE06 and 0.8 in r²SCAN, and up to 1.1 and 1.7 too low (MgO), and seven faces' affinities 0.3 and 0.4 eV off on average, and up to 0.9 and 1.2; the surface energy is untested."}, "notes": ["The band edges are the crystal's own, and leave out the face's states in the gap.", "The cut breaks 16.4 Ba–O (2.60 to 3.36 Å) and 13.1 In–O (2.08 to 2.34 Å) bonds per nm², for the two new faces together.", "The slab is bare and stoichiometric. A learned potential (PET-OMat) chose its cut and starting positions, from which r²SCAN relaxed it, with its middle held. A reconstruction may have been missed.", "The remaining notes are on the crystal's structure and ground state.", "The gap of an oxide of Zn, Cd, In or tetravalent Sn in r²SCAN is often half the real one."], "caution": "Some of these results are doubtful; see the notes after them.", "values": {"surface_energy_J_per_m2": 1.12, "ionisation_energy_eV": 5.53, "electron_affinity_eV": 3.67, "ionisation_energy_hse06_eV": 6.19, "electron_affinity_hse06_eV": 3.48, "gap_at_face_eV": 1.69, "filled_surface_states_above_valence_top_eV": 0.17, "tensile_surface_stress_averaged_over_directions_N_per_m": 0.5, "outer_atoms_move_out_from_slab_middle_A": {"O": 0.1}}, "structure": {"cell": {"a": 10.424, "b": 5.847, "c": 14.478, "beta": 110.06}, "sites": [["Ba", "4e", 0.0799, 0.2438, 0.4384], ["Ba", "4e", 0.2461, 0.7436, 0.3092], ["In", "4e", 0.0821, 0.2433, 0.1864], ["In", "4e", 0.2729, 0.7496, 0.5701], ["In", "4e", 0.3784, 0.2457, 0.6929], ["In", "4e", 0.4445, 0.2462, 0.4462], ["O", "4e", 0.0089, 0.0175, 0.2677], ["O", "4e", 0.0914, 0.6948, 0.4463], ["O", "4e", 0.1881, 0.0419, 0.6149], ["O", "4e", 0.2155, 0.5069, 0.6543], ["O", "4e", 0.2833, 0.2025, 0.8168], ["O", "4e", 0.367, 0.5755, 0.9803], ["O", "4e", 0.419, 0.0523, 0.065], ["O", "4e", 0.4614, 0.5958, 0.1917]], "relaxed_in": "r²SCAN", "starting_structure": "a calculated one from the Materials Project", "slab": {"atoms": 112, "thickness_A": 27.2, "surface_cell": {"a": 5.85, "b": 10.42, "gamma": 90.0}}}, "ground_state": {"method": "r²SCAN", "program": "dft", "energy_above_hull_meV_per_atom": 20, "magnetic_order": "none"}, "notes_on_the_results": {"notes": ["Relaxing moves O atoms by up to 1.1 Å, so the values are of a face that has rearranged, and may no longer end as it was cut.", "The remaining notes are on the crystal's structure and ground state.", "The crystal lies 20 meV per atom above another structure of this formula, one from OQMD in space group P2_1/m."]}, "run_times": {"this_property": ["The learned potential PET-OMat, first guess at the structure, which DFT may not use (56 atoms): 9 s on 4 vCPUs (Intel Xeon).", "The learned potential PET-OMat, screening and relaxations of candidate slabs, 4 runs: from 94 s (at most 128 atoms, 1 face) to 11 min (at most 128 atoms, 8 faces) on 16 vCPUs, summing to 24 min.", "r²SCAN relaxation in a fixed cell, 6 runs (cell with vacuum): from 37 s (56 atoms, 6 k-points, 7 steps) to 4.1 min (168 atoms, 6 k-points, 8 steps) on 16 vCPUs (AMD EPYC), summing to 14 min.", "r²SCAN single point, 12 runs: from 19 s (56 atoms, 24 k-points) to 3.2 min (168 atoms, 4 k-points, cell with vacuum) on 16 vCPUs, summing to 13 min.", "r²SCAN single point with band energies, 5 runs: from 12 s (56 atoms, 12 k-points, bands at 1 k-point) to 4.9 min (168 atoms, 8 k-points, bands at 18 k-points, cell with vacuum) on 16 vCPUs (AMD EPYC), summing to 14 min.", "HSE06 single point with band energies (56 atoms, 12 k-points, bands at 2 k-points): 67 s on 32 vCPUs (AMD EPYC).", "HSE06 single point, 2 runs (112 atoms, cell with vacuum): 48 min (2 k-points) and 56 min (3 k-points) on 32 vCPUs.", "HSE06 single point (56 atoms, 6 k-points, cell with vacuum): 1.9 h on 16 vCPUs (AMD EPYC).", "Together these used 104 vCPU-hours.", "These runs were for 3 cuts of its faces together."]}}